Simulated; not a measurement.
{"formula": "HfTiMoRh", "space_group": "F-43m", "property": "plasma frequency and Fermi velocity", "method": {"name": "r²SCAN", "program": "The DFT code and BoltzTraP2 26.3.1", "known_error": "In our tests on 28 metals, its plasma frequencies missed the measured ones by 13% in the median and were mostly too high, most of all in the magnets Fe and FeSn, at 1.7 and 2.6 times the measured."}, "notes": ["BoltzTraP2 interpolated the bands from 120 irreducible k-points. The sums over the Fermi surface are at 300 K, without spin–orbit coupling. The plasma frequency is Drude's, unscreened. All electrons are taken to have one mean free path λ, which isn't calculated. Correlations that make electrons heavier are left out."], "structure": {"cell": {"a": 6.379}, "sites": [["Hf", "4a", 0, 0, 0], ["Ti", "4b", 0.5, 0.5, 0.5], ["Mo", "4c", 0.25, 0.25, 0.25], ["Rh", "4d", 0.75, 0.75, 0.75]], "relaxed_in": "r²SCAN", "starting_structure": "a calculated one from the Alexandria database"}, "values": {"plasma_frequency_eV": 5.07, "rms_fermi_velocity_1e5_m_per_s": 4.66, "resistivity_times_mean_free_path_1e-16_ohm_m2": 10.2}, "ground_state": {"method": "r²SCAN", "program": "dft", "energy_above_hull_meV_per_atom": 55, "magnetic_order": "none"}, "notes_on_the_results": {"notes": ["On their own k-mesh, these sums have 0.74 states per eV and atom at the Fermi level."]}, "run_times": {"this_property": ["r²SCAN single point with band energies, 3 runs (4 atoms, 9×9×9 k-mesh): from 12 s (bands at 47 k-points) to 26 s (bands at 320 k-points) on 4 vCPUs (Intel Xeon), summing to 55 s.", "BoltzTraP2, band interpolation and Boltzmann transport, 2 runs (4 atoms, 3 bands): 7 s (47 irreducible k-points) and 8 s (120 irreducible k-points) on 4 vCPUs (AMD EPYC).", "Together these used 4.7 vCPU-minutes."]}}